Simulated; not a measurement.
{"material": "amorphous La₀.₈Zr₀.₂O₁.₆ on 4H-SiC", "family": "amorphous insulators on GaN and silicon carbide", "design": {"channel": "4H-SiC", "host": "La", "guest": "Zr", "share": 0.2, "nitrogen": 0}, "what": "one cell of amorphous La₀.₈Zr₀.₂O₁.₆", "formula": "La28Zr7O56", "method": "Quenched from the melt with the learned potential PET-MAD, which also gave the vibrations, and relaxed with its cell in r²SCAN (our DFT code). The gap with vibrations is from one snapshot, so its difference from the gap at rest is noisy. A gap is at Γ. It passes over one filled level for every 20 anions, and up to as many empty ones that are spread over fewer than ten atoms. The optical permittivity is from r²SCAN in VASP.", "check_against_measurements": {"summary": "Barriers for holes were compared with 18 photoemission values from three groups, mostly of simple oxides on GaN. A change of insulator within one group's values was 0.63 eV off, against 1.03 eV for predicting no change, but among the metal oxides alone it was hardly better than predicting no change. Barriers for electrons failed the same check (1.6 eV off, no better than no change), and oxynitrides, the interface's own dipole and the other properties are unchecked.", "properties": {"barrier for holes": {"bar": "missed, with an error in a change of 0.63 eV, where 0.5 was allowed and predicting no change gives 1.03", "least_change_taken_as_resolved": "0.65 eV"}}, "failed": {"barrier for electrons": "an error in a change of 1.63 eV, against a bar of 0.50 and 1.60 for predicting no change"}}, "known_limit": "Against 12 measured cases on GaN and SiC, ten of this method's conduction edges were within about 0.8 eV, as often high as low. MgO's was about 3 eV too low, and that of an oxide of Al and Ti 1.5 eV too high. So a change in the barrier for electrons between insulators was no better than predicting none.", "caveats": ["By our own rule, a cell is partly crystallised if its cations' strongest Bragg peak is over half a perfect crystal's. Glassy ones have 0.15 to 0.4 of it, and some lie between.", "The hybrid's gaps of these glasses can miss those of real films by about 2 eV either way. Silica's is 9.9 eV against a measured 8.9 (Afanas'ev and Stesmans, 2000), and MgO's barriers on GaN are 2.3 eV for holes and 0.1 for electrons, against a measured 1.2 and 2.8 (Supardan and colleagues, 2019)."], "quench_ps": 14.1, "partly_crystallised": false, "density_g_cm3": 6.079, "optical_permittivity_zz": 4.294, "gap_ev": {"r2scan": 4.094, "hse06": 5.132, "dielectric_dependent_pbe0": 5.724, "dielectric_dependent_pbe0_with_vibrations": 5.513}, "cations": {"La": {"anions_around": 6.714, "median_bond_angstrom": 2.49}, "Zr": {"anions_around": 5.714, "median_bond_angstrom": 2.104}}, "largest_force_left_ev_angstrom": 0.027, "structure_from_learned_potential": {"lattice_angstrom": [[11.36, 0.0, 0.0], [0.0, 11.36, 0.0], [0.0, 0.0, 11.36]], "sites_fractional": [["O", 0.5306, 0.5121, 0.1661], ["La", 0.5359, 0.6824, 0.2914], ["O", 0.932, 0.8845, 0.2639], ["O", 0.3988, 0.1623, 0.3798], ["La", 0.0396, 0.361, 0.1779], ["Zr", 0.7609, 0.865, 0.2036], ["O", 0.1396, 0.8513, 0.6836], ["O", 0.6782, 0.8735, 0.3615], ["La", 0.2962, 0.8524, 0.2153], ["O", 0.7326, 0.4143, 0.8468], ["La", 0.3163, 0.8215, 0.5718], ["O", 0.1886, 0.008, 0.9223], ["O", 0.849, 0.8389, 0.0364], ["O", 0.1384, 0.1126, 0.527], ["O", 0.1365, 0.5412, 0.1074], ["La", 0.0422, 0.2935, 0.4964], ["Zr", 0.5231, 0.7817, 0.9655], ["O", 0.775, 0.6783, 0.2321], ["O", 0.5429, 0.1298, 0.6342], ["O", 0.6186, 0.2554, 0.1109], ["O", 0.5766, 0.8509, 0.1318], ["La", 0.994, 0.6861, 0.1891], ["La", 0.8206, 0.6951, 0.8921], ["O", 0.1346, 0.4613, 0.5764], ["La", 0.5442, 0.0706, 0.0719], ["O", 0.8556, 0.987, 0.5381], ["La", 0.7636, 0.1642, 0.5828], ["O", 0.3351, 0.01, 0.6686], ["O", 0.5581, 0.8897, 0.6121], ["La", 0.0371, 0.0042, 0.0949], ["O", 0.6834, 0.6249, 0.7118], ["La", 0.7952, 0.9953, 0.8928], ["O", 0.37, 0.7411, 0.0376], ["O", 0.3203, 0.6206, 0.6051], ["La", 0.2706, 0.2041, 0.9621], ["O", 0.6613, 0.1703, 0.3632], ["O", 0.2331, 0.5827, 0.8836], ["La", 0.7058, 0.4631, 0.069], ["O", 0.1267, 0.8211, 0.0967], ["O", 0.5966, 0.9367, 0.9036], ["Zr", 0.2606, 0.168, 0.2594], ["O", 0.4142, 0.8535, 0.3876], ["La", 0.7426, 0.801, 0.5749], ["O", 0.7331, 0.1636, 0.7943], ["O", 0.4397, 0.3675, 0.6584], ["O", 0.327, 0.6483, 0.2563], ["La", 0.8074, 0.528, 0.3902], ["La", 0.3421, 0.1926, 0.5787], ["O", 0.7358, 0.3951, 0.5642], ["O", 0.3937, 0.3789, 0.9087], ["O", 0.8196, 0.8476, 0.7616], ["La", 0.217, 0.8049, 0.8968], ["O", 0.8649, 0.2945, 0.0836], ["O", 0.9084, 0.5575, 0.0368], ["La", 0.5593, 0.289, 0.8099], ["O", 0.1632, 0.0084, 0.2827], ["Zr", 0.7959, 0.496, 0.6927], ["O", 0.1022, 0.3634, 0.9379], ["La", 0.9123, 0.2861, 0.8684], ["O", 0.6421, 0.6396, 0.4587], ["O", 0.8795, 0.6204, 0.574], ["O", 0.3611, 0.0512, 0.1471], ["O", 0.9556, 0.4973, 0.7814], ["La", 0.5135, 0.3363, 0.2916], ["La", 0.514, 0.5477, 0.5888], ["Zr", 0.7751, 0.2128, 0.2266], ["O", 0.4391, 0.4885, 0.4113], ["La", 0.1021, 0.0562, 0.734], ["O", 0.9414, 0.2285, 0.6654], ["La", 0.5445, 0.0072, 0.4297], ["La", 0.2634, 0.4337, 0.748], ["O", 0.4176, 0.8252, 0.8125], ["O", 0.6276, 0.6467, 0.9659], ["La", 0.2333, 0.5436, 0.4011], ["O", 0.0048, 0.5204, 0.324], ["O", 0.4591, 0.1236, 0.8829], ["O", 0.9225, 0.2327, 0.3282], ["O", 0.2215, 0.2284, 0.75], ["O", 0.7582, 0.0456, 0.1432], ["Zr", 0.4911, 0.9869, 0.753], ["O", 0.184, 0.3145, 0.345], ["O", 0.7267, 0.3917, 0.267], ["O", 0.1429, 0.7552, 0.4486], ["La", 0.3454, 0.5194, 0.0681], ["La", 0.0359, 0.9464, 0.4346], ["La", 0.063, 0.6569, 0.646], ["O", 0.9697, 0.0926, 0.9051], ["O", 0.1336, 0.1842, 0.1241], ["O", 0.3469, 0.302, 0.1599], ["O", 0.0321, 0.7027, 0.8605], ["Zr", 0.0649, 0.5392, 0.9389]]}, "structure_after_r2scan": {"lattice_angstrom": [[11.757, -0.158, -0.141], [-0.158, 11.224, 0.023], [-0.141, 0.023, 11.232]], "sites_fractional": [["O", 0.5291, 0.5161, 0.1617], ["La", 0.5407, 0.6914, 0.2842], ["O", 0.9326, 0.8803, 0.2725], ["O", 0.3909, 0.1678, 0.3865], ["La", 0.0377, 0.3564, 0.1786], ["Zr", 0.7671, 0.8644, 0.2094], ["O", 0.144, 0.8561, 0.6755], ["O", 0.6812, 0.8793, 0.3639], ["La", 0.2939, 0.8471, 0.2159], ["O", 0.7326, 0.4243, 0.8474], ["La", 0.3074, 0.8147, 0.567], ["O", 0.1765, 0.0028, 0.9224], ["O", 0.8588, 0.8376, 0.0433], ["O", 0.1328, 0.1157, 0.5331], ["O", 0.1355, 0.5395, 0.117], ["La", 0.0303, 0.2894, 0.4995], ["Zr", 0.5261, 0.7833, 0.957], ["O", 0.7737, 0.6752, 0.23], ["O", 0.5413, 0.1647, 0.653], ["O", 0.6135, 0.2645, 0.0617], ["O", 0.5889, 0.8477, 0.1272], ["La", 0.9939, 0.6818, 0.1998], ["La", 0.8296, 0.6985, 0.8918], ["O", 0.1295, 0.4591, 0.5777], ["La", 0.5443, 0.0702, 0.0823], ["O", 0.882, 0.9838, 0.5486], ["La", 0.7596, 0.1485, 0.6068], ["O", 0.3823, 0.0017, 0.6125], ["O", 0.6242, 0.951, 0.6243], ["La", 0.0405, 0.9942, 0.0917], ["O", 0.6874, 0.6314, 0.7015], ["La", 0.7911, 0.9982, 0.9109], ["O", 0.3773, 0.7497, 0.0344], ["O", 0.325, 0.6129, 0.6003], ["La", 0.2714, 0.1963, 0.9656], ["O", 0.6213, 0.1494, 0.2969], ["O", 0.2301, 0.5857, 0.8879], ["La", 0.7032, 0.4731, 0.0674], ["O", 0.1302, 0.8107, 0.0975], ["O", 0.5969, 0.9427, 0.9044], ["Zr", 0.2557, 0.1669, 0.2651], ["O", 0.4224, 0.8478, 0.39], ["La", 0.7548, 0.8084, 0.5737], ["O", 0.7339, 0.1675, 0.8045], ["O", 0.4355, 0.38, 0.6798], ["O", 0.3346, 0.6431, 0.2606], ["La", 0.7995, 0.5208, 0.3895], ["La", 0.3426, 0.2019, 0.5845], ["O", 0.7538, 0.3845, 0.564], ["O", 0.3801, 0.3777, 0.9195], ["O", 0.8287, 0.8563, 0.7708], ["La", 0.222, 0.8076, 0.8912], ["O", 0.8594, 0.2987, 0.0846], ["O", 0.9153, 0.5582, 0.0372], ["La", 0.5558, 0.2944, 0.8331], ["O", 0.1698, 0.002, 0.2876], ["Zr", 0.7935, 0.5, 0.6915], ["O", 0.0942, 0.3674, 0.9363], ["La", 0.9056, 0.2924, 0.8729], ["O", 0.6384, 0.6298, 0.4499], ["O", 0.8792, 0.6254, 0.5694], ["O", 0.3604, 0.0541, 0.1517], ["O", 0.9498, 0.5023, 0.78], ["La", 0.5071, 0.3335, 0.2808], ["La", 0.5104, 0.5456, 0.5874], ["Zr", 0.7725, 0.2129, 0.2172], ["O", 0.4266, 0.4563, 0.422], ["La", 0.0764, 0.0579, 0.7358], ["O", 0.9391, 0.2185, 0.6744], ["La", 0.5348, 0.011, 0.4306], ["La", 0.2617, 0.4335, 0.7546], ["O", 0.4236, 0.8321, 0.7963], ["O", 0.6309, 0.653, 0.9558], ["La", 0.2384, 0.5291, 0.4008], ["O", 0.9894, 0.5079, 0.3245], ["O", 0.4514, 0.117, 0.8828], ["O", 0.906, 0.2268, 0.3289], ["O", 0.2208, 0.2193, 0.7543], ["O", 0.7655, 0.0428, 0.1346], ["Zr", 0.5048, 0.0002, 0.7477], ["O", 0.1721, 0.3082, 0.3488], ["O", 0.7134, 0.3817, 0.2629], ["O", 0.1435, 0.7431, 0.4392], ["La", 0.3407, 0.5206, 0.0731], ["La", 0.0442, 0.9418, 0.4415], ["La", 0.0591, 0.6498, 0.6404], ["O", 0.9645, 0.096, 0.9118], ["O", 0.1323, 0.1795, 0.1263], ["O", 0.3358, 0.3088, 0.1666], ["O", 0.0384, 0.7049, 0.8564], ["Zr", 0.0663, 0.5439, 0.944]]}, "run_times": ["r²SCAN and HSE06 on the channel's crystal in our DFT code (8 atoms): 8 s on 16 vCPUs (Intel Xeon).", "melt, quench and vibrations of the glass with PET-MAD, 6 runs (91 atoms): 1,679 to 1,784 s each on 4 vCPUs (AMD EPYC).", "r²SCAN relaxation of the glass in our DFT code, 6 runs (91 atoms): 136 to 759 s each on 16 vCPUs (AMD EPYC, Intel Xeon).", "levels of the glass in our DFT code, once with HSE06 and twice with dielectric-dependent PBE0, 6 runs (91 atoms): 269 to 463 s each on 16 vCPUs (AMD EPYC, Intel Xeon).", "melt and quench of the insulator on the channel with PET-MAD, 10 runs (271 atoms): 779 to 1,864 s each on 16 vCPUs (AMD EPYC, Intel Xeon).", "r²SCAN relaxation of the stack in our DFT code, 10 runs (367 atoms): 236 to 747 s each on 16 vCPUs (AMD EPYC, Intel Xeon)."]}